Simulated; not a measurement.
{"formula": "Ca4Al6WO16", "space_group": "I-43m", "property": "effective masses", "method": {"name": "r²SCAN without spin–orbit coupling or phonons, as the bare bands' conductivity masses, averaged over each edge's carriers at 300 K", "program": "The DFT code and BoltzTraP2 26.3.1", "known_error": "We have no test on bands as narrow as its holes', whose masses depend strongly on the functional, and whose real carriers often hop as small polarons, while in our tests the electrons' masses of 12 semiconductors were 8% off HSE06's."}, "notes": ["The distance to the next band is the least at one k-point, among the states within 0.1 eV of the edge.", "The remaining notes are on the crystal's structure and ground state.", "A real form can lie above another if it is made at high pressure or temperature. DFT can also misrank two forms, as r²SCAN puts rutile above anatase, and hcp Co above bcc.", "In a wide-gap oxide of Ti, V, Nb, Ta, Mo or W, the gap in r²SCAN is typically 0 to 15% below the measured edge of absorption, by our tests."], "values": {"electron_mass_mₑ": 0.58, "electron_density_of_states_mass_mₑ": 0.57, "effective_density_of_conduction_states_at_300_K_per_cm3": 1.1e+19, "conduction_bottom_at": "Γ", "distance_to_the_next_conduction_band_eV": 0.46, "hole_mass_mₑ": 4.2, "hole_density_of_states_mass_mₑ": 4.1, "effective_density_of_valence_states_at_300_K_per_cm3": 2.1e+20, "valence_top_at": "Γ", "distance_to_the_next_valence_band_eV": 0.15}, "structure": {"cell": {"a": 9.362}, "sites": [["Ca", "8c", 0.2501, 0.2501, 0.2501], ["Al", "12d", 0.25, 0.5, 0], ["W", "2a", 0, 0, 0], ["O", "8c", 0.3906, 0.3906, 0.3906], ["O", "24g", 0.1542, 0.1542, 0.458]], "relaxed_in": "r²SCAN", "starting_structure": "a calculated one from the Open Quantum Materials Database"}, "ground_state": {"method": "r²SCAN", "program": "dft", "energy_above_hull_meV_per_atom": 53, "magnetic_order": "none"}, "notes_on_the_results": {"notes": ["The remaining notes are on the crystal's structure and ground state.", "Another structure of this formula, one from the Materials Project in space group I-4, lies 17 meV per atom below the crystal."]}, "run_times": {"this_property": ["r²SCAN single point with band energies (27 atoms, 3×3×3 k-mesh, bands at 10 k-points): 28 s on 4 vCPUs (Intel Xeon).", "r²SCAN single point with band energies, 4 runs (27 atoms, 3×3×3 k-mesh): from 18 s (bands at 63 k-points) to 53 s (bands at 320 k-points) on 16 vCPUs (AMD EPYC), summing to 2.3 min.", "BoltzTraP2, band interpolation and Boltzmann transport (27 atoms, 8 bands, 114 irreducible k-points): 6 s on 4 vCPUs (AMD EPYC).", "Together these used 40 vCPU-minutes."]}}